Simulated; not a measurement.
{"material": "ZrO2 with Mg on 6.25% of the cation sites and compensating vacancies on 3.12% of the O sites, as a (111) film at +2% biaxial strain", "wanted": "its permittivity, stiffness and piezoelectric constants", "series": ["ZrO2 with n Mg on cation sites and n anion vacancies, in a cell of 32 formula units, as a (111) film at +2% strain: the number n changes", "Fluorite oxides with 2 Mg on cation sites and 2 anion vacancies, in a cell of 32 formula units, as a (111) film at +2% strain: the host changes", "ZrO2 with 2 X on cation sites and 2 anion vacancies, in a cell of 32 formula units, as a (111) film at +2% strain: the element X changes", "ZrO2 with 2 Mg on cation sites and 2 anion vacancies, in a cell of 32 formula units, as a (111) film: the strain changes"], "method": "Plane-wave PAW DFT in our DFT code, at 0 K, in a neutral periodic cell of 32 formula units, Zr30Mg2O62, with a smooth cutoff centred at 570 eV (510 in HSE06). Structures were searched with the learned potential PET-MAD, and relaxed on the forces of r²SCAN+rVV10. The cations are in one fixed quasi-random arrangement. Vacancies and guest anions are on the lowest sites that a search of each stress-free phase found. The search for the tetragonal phase leans against forms in which Hf and Zr lose their eighth bond, so such a form can lie lower. The film is a bulk cell with no surfaces, whose plane is held at this strain from the same composition's stress-free polar phase (positive is tensile). It can stretch and shear out of that plane. The other phases are clamped to that plane, each in the lowest of the orientations that fit it best. One that wasn't found may last in an orientation that fits less well. Values in r²SCAN, PBEsol and LDA are each relaxed again in that functional, on its own lattice. Gaps are between the last filled and the first empty level on four k-points that include Γ, after a search for lower electronic states, and HSE06's are on the r²SCAN+rVV10 structures. Optical permittivities and Born charges are by perturbation theory, on k-points that our DFT code refines. The ions' harmonic response, the stiffness and the Berry phases are by finite differences on the k-point (¼, ¼, ¼).", "definitions": "Permittivities are relative and at fixed strain, stiffnesses are at fixed field, and piezoelectric constants are the proper ones. All are those of one domain, with no part from moving walls, hopping defects or a change of phase. Axes 1, 2 and 3 are x, y and z, which lie along or near each cell's a, b and c. In the polar phase a is the long axis, and c points along the polarisation as counted from the fluorite structure. The tetragonal phase has a cell like the fluorite's, and its fourfold axis is that of its largest shift, which is usually a. d33f is along the normal of the film, with the plane across it clamped. A mean is a third of the trace. Stiffnesses are the slopes of the stress in the strained state, and C13 is that of σ3. The effective polar frequency is that at which one vibration with all the Born charges' strength would give the ions' part of the permittivity. The shifts are means along axis 3, for a field or a strain along it, and linearity is tested only there. Coordinations are Hoppe's effective ones.", "known_errors": ["Mean errors of r²SCAN+rVV10 against measurements at room temperature, with marks that were set beforehand: monoclinic and polar fluorites' static permittivity, 17% on 4 values (mark 25%); bulk yttria-stabilised zirconia's static permittivity, 21% on 4 values (mark 20%) and 44% on 1 change with doping, which misses; doped tetragonal and cubic films' static permittivity, 41% on 6 values (mark 25%), which misses; yttria-stabilised zirconia's optical permittivity, 9% on 1 value (mark 10%).", "For HfO2 and its alloys alone, the sizes were off by these amounts: static permittivity −31 to +145% (8 values).", "For ZrO2 and its alloys alone, the sizes were off by these amounts: static permittivity −11 to +27% (6 values); optical permittivity +9% (1 value).", "Laboratories differ by up to about half on these permittivities. Stiffnesses, piezoelectric constants, strained films and uncompensated vacancies weren't checked against measurements.", "Against denser k-meshes, in one or two doped cells, the semilocal permittivities, stiffnesses and e33 moved by 0.2% at most, and the shears' e by under 2%, but the one k-point splits tetragonal HfO2's two equal principal values by up to 6%.", "In 16 polar cells VASP, along our DFT code's patterns of shifts, differed on average by 2.9% in the ions' part of ε33, 3.7% in e33 and 0.6% in C33.", "In 3 doped hafnias, the standard deviation between two or three quasi-random arrangements was 0 to 2% in the monoclinic phase's mean static permittivity, 1 to 5% in the polar one's, 18 to 39% in the tetragonal one's and 7 to 43% in e33.", "In 5 doped zirconias, the standard deviation between two or three quasi-random arrangements was 0 to 1% in the monoclinic phase's mean static permittivity, 1 to 10% in the polar one's, 2 to 7% in the tetragonal one's and 3 to 32% in e33."], "doubts": ["Some of these results are doubtful; see the notes after them."], "phases": {"polar orthorhombic (Pca2₁)": {"not_found": "It distorted past our own limits for counting it as that phase, or changed its variant. It ended 0.32 Å rms from the pure polar phase, with 1 atom over 0.7 Å from its sites, and 47% of the way to the tetragonal phase."}, "tetragonal (P4₂/nmc)": {"orientation": "It has its fourfold axis at about 55° to the film's normal.", "mean_static_permittivity": {"r²SCAN+rVV10": 30.5, "r²SCAN": 32.1, "PBEsol": 32.0}, "static_permittivity_normal_to_the_film": {"r²SCAN+rVV10": 25.2, "r²SCAN": 26.3, "PBEsol": 26.5}, "static_permittivity's_principal_values": {"r²SCAN+rVV10": [20.9, 31.7, 39.0], "r²SCAN": [21.2, 33.1, 42.0], "PBEsol": [22.4, 33.0, 40.5]}, "mean_optical_permittivity": {"r²SCAN+rVV10": 4.91, "r²SCAN": 4.88, "PBEsol": 5.34}, "gap_eV": {"r²SCAN+rVV10": 4.33, "r²SCAN": 4.35, "PBEsol": 3.83, "HSE06": 5.46}, "lattice_constants_A": {"r²SCAN+rVV10": [5.21, 5.112, 5.117], "r²SCAN": [5.228, 5.122, 5.128], "PBEsol": [5.192, 5.101, 5.107]}, "share_of_Hf_and_Zr_with_eight_bonds_of_those_that_vacancies_allow": {"r²SCAN+rVV10": 0.44, "r²SCAN": 0.44, "PBEsol": 0.4}, "no_value": {"LDA": "Its stress-free polar phase wasn't found, so the film has no plane."}, "what_explains_them_in_r²SCAN+rVV10": {"angles_deg": [91.6, 92.4, 92.1], "volume_per_cation_site_A3": 34.0, "density_g_per_cm3": 5.766, "by_element": {"Mg": {"coordination": 4.7, "bond_A": 2.05, "bader_charge_e": 1.77, "mean_born_charge_e": 2.24, "shift_against_O_pm_per_MV_per_cm": 2.21}, "Zr": {"coordination": 6.6, "bond_A": 2.153, "bader_charge_e": 2.69, "mean_born_charge_e": 5.3, "shift_against_O_pm_per_MV_per_cm": 1.25}, "O": {"coordination": 3.4, "bond_A": 2.151, "bader_charge_e": -1.36, "mean_born_charge_e": -2.64}}, "mean_stress_in_the_plane_GPa": 4.1, "anions'_mean_tetragonal_shift_along_a_b_c_A": [0.26, 0.01, 0.02], "vacancies'_and_guest_anions'_sites": [{"what": "anion vacancy", "bonded_sites": ["Mg", "Zr", "Zr", "Zr"], "nearest_dopant_A": 2.1, "nearest_vacancy_A": 5.8}, {"what": "anion vacancy", "bonded_sites": ["Mg", "Zr", "Zr", "Zr"], "nearest_dopant_A": 2.1, "nearest_vacancy_A": 5.8}], "effective_polar_frequency_per_cm": 261, "ions'_part_of_the_permittivity_33": {"linear": 30.6, "between fields of ±1 MV/cm": 31.4}}}, "monoclinic (P2₁/c)": {"orientation": "It has its long axis (when stress-free) at about 55° to the film's normal, its twofold axis at about 55° to the film's normal and the normal within its obtuse angle.", "mean_static_permittivity": {"r²SCAN+rVV10": 20.9, "r²SCAN": 21.4, "PBEsol": 21.9}, "static_permittivity_normal_to_the_film": {"r²SCAN+rVV10": 20.4, "r²SCAN": 20.8, "PBEsol": 21.2}, "static_permittivity's_principal_values": {"r²SCAN+rVV10": [18.2, 21.3, 23.3], "r²SCAN": [18.2, 21.8, 24.2], "PBEsol": [18.6, 22.5, 24.6]}, "mean_optical_permittivity": {"r²SCAN+rVV10": 4.87, "r²SCAN": 4.83, "PBEsol": 5.29}, "gap_eV": {"r²SCAN+rVV10": 4.03, "r²SCAN": 4.11, "PBEsol": 3.6, "HSE06": 5.15}, "lattice_constants_A": {"r²SCAN+rVV10": [5.15, 5.313, 4.984], "r²SCAN": [5.172, 5.319, 4.998], "PBEsol": [5.138, 5.305, 4.97]}, "no_value": {"LDA": "Its stress-free polar phase wasn't found, so the film has no plane."}, "what_explains_them_in_r²SCAN+rVV10": {"angles_deg": [90.7, 94.7, 90.6], "volume_per_cation_site_A3": 33.97, "density_g_per_cm3": 5.771, "by_element": {"Mg": {"coordination": 5.7, "bond_A": 2.111, "bader_charge_e": 1.77, "mean_born_charge_e": 2.28, "shift_against_O_pm_per_MV_per_cm": 0.53}, "Zr": {"coordination": 6.6, "bond_A": 2.135, "bader_charge_e": 2.67, "mean_born_charge_e": 5.26, "shift_against_O_pm_per_MV_per_cm": 0.64}, "O": {"coordination": 3.4, "bond_A": 2.132, "bader_charge_e": -1.35, "mean_born_charge_e": -2.62}}, "mean_stress_in_the_plane_GPa": -1.7, "vacancies'_and_guest_anions'_sites": [{"what": "anion vacancy", "bonded_sites": ["Mg", "Zr", "Zr"], "nearest_dopant_A": 2.0, "nearest_vacancy_A": 5.9}, {"what": "anion vacancy", "bonded_sites": ["Mg", "Zr", "Zr"], "nearest_dopant_A": 2.0, "nearest_vacancy_A": 5.9}], "effective_polar_frequency_per_cm": 333, "ions'_part_of_the_permittivity_33": {"linear": 16.7, "between fields of ±1 MV/cm": 16.7}}}}, "changes": {"from": "ZrO2 with Mg on 6.25% of the cation sites and compensating vacancies on 3.12% of the O sites, as a (111) film at 0% biaxial strain", "the tetragonal phase's static permittivity normal to the film, with its fourfold axis at about 55° to the film's normal": {"r²SCAN+rVV10": -12.3, "r²SCAN": -12.2, "PBEsol": -14.2, "methods_agree_on_the_sign": "yes"}}, "r²SCAN+rVV10_structure_of_the_tetragonal_phase": {"cell_A": [[10.417, -0.118, -0.167], [-0.27, 10.218, -0.167], [-0.27, -0.118, 10.229]], "fractional_positions": {"Mg": "0.0034 0.9942 0.0115; 0.2452 0.5221 0.2230", "Zr": "0.0123 0.9960 0.5103; 0.9873 0.2367 0.2248; 0.9904 0.2685 0.7212; 0.0108 0.5062 0.0033; 0.9939 0.5209 0.4968; 0.9955 0.7581 0.2569; 0.9888 0.7701 0.7708; 0.2295 0.0045 0.2421; 0.2584 0.9777 0.7490; 0.2615 0.2669 0.0167; 0.2638 0.2285 0.5239; 0.2414 0.4992 0.7339; 0.2554 0.7409 0.9838; 0.2609 0.7301 0.4773; 0.4719 0.0087 0.0168; 0.4941 0.9945 0.5001; 0.5085 0.2693 0.2502; 0.5146 0.2572 0.7514; 0.5028 0.5064 0.0102; 0.5043 0.5018 0.4929; 0.5061 0.7447 0.2550; 0.5052 0.7429 0.7465; 0.7404 0.9948 0.2400; 0.7443 0.9929 0.7586; 0.7410 0.2277 0.9963; 0.7396 0.2391 0.4951; 0.7727 0.4888 0.2332; 0.7589 0.5009 0.7461; 0.7440 0.7477 0.9973; 0.7492 0.7541 0.5019", "O": "0.1317 0.1340 0.1079; 0.0970 0.1455 0.3763; 0.1439 0.1253 0.6582; 0.1158 0.3828 0.1286; 0.1099 0.3708 0.5847; 0.1585 0.3493 0.8592; 0.1461 0.6418 0.1083; 0.1062 0.6188 0.3628; 0.1521 0.6194 0.6082; 0.1070 0.6231 0.8594; 0.0788 0.8931 0.1513; 0.1480 0.8752 0.3877; 0.1008 0.8759 0.6386; 0.1417 0.8824 0.8856; 0.3810 0.1370 0.1503; 0.3302 0.0845 0.4090; 0.3984 0.1131 0.6443; 0.3183 0.1045 0.9033; 0.3716 0.3942 0.1435; 0.3957 0.3423 0.4040; 0.3568 0.3591 0.6577; 0.4248 0.3448 0.9068; 0.4022 0.6468 0.1060; 0.3615 0.6053 0.3620; 0.3975 0.6110 0.6161; 0.3557 0.6073 0.8665; 0.3297 0.8923 0.1141; 0.3999 0.8550 0.3728; 0.3541 0.8597 0.6212; 0.3982 0.8653 0.8704; 0.6265 0.1259 0.1291; 0.5813 0.1339 0.3837; 0.6501 0.1232 0.6293; 0.5944 0.1099 0.8787; 0.6204 0.3724 0.1162; 0.6568 0.3845 0.3679; 0.6047 0.3740 0.6173; 0.6749 0.3584 0.8587; 0.6509 0.6217 0.1318; 0.6041 0.6355 0.3860; 0.6512 0.6280 0.6286; 0.6039 0.6103 0.8732; 0.5860 0.8770 0.1216; 0.6482 0.8846 0.3786; 0.6016 0.8709 0.6239; 0.6463 0.8590 0.8672; 0.8749 0.1063 0.1024; 0.8298 0.1536 0.3384; 0.8995 0.1395 0.5843; 0.8604 0.1514 0.8429; 0.8651 0.3639 0.0968; 0.9320 0.3947 0.3417; 0.8551 0.3839 0.6027; 0.9242 0.4118 0.8382; 0.9031 0.6112 0.1290; 0.8508 0.6303 0.3778; 0.8991 0.6376 0.6277; 0.8544 0.6391 0.8783; 0.8317 0.8484 0.1497; 0.8964 0.8854 0.3864; 0.8552 0.8865 0.6360; 0.8866 0.8888 0.8896"}}, "notes_on_the_results": {"doubts": ["In every method the tetragonal cell has distorted with the cell's own period, and only 40 to 44% of the Hf and Zr that could have eight bonds keep them. That can halve its permittivity."]}, "run_times": ["one phase's search with PET-MAD, and its r²SCAN+rVV10 relaxations in our DFT code, 6 runs (94 atoms): 990 to 5,888 s each on 4 vCPUs (AMD EPYC).", "one phase's r²SCAN+rVV10 relaxations in our DFT code as a clamped film, with starts and steps from PET-MAD, 3 runs (94 atoms): 286 to 612 s each on 8 vCPUs (Intel Xeon).", "r²SCAN+rVV10 relaxations and responses to fields and strains, for 2 phases, in our DFT code (94 atoms): 2,259 s on 16 vCPUs (AMD EPYC).", "the phases relaxed again in r²SCAN, in our DFT code, with steps from PET-MAD (94 atoms): 155 s on 8 vCPUs (Intel Xeon).", "r²SCAN relaxations and responses to fields and strains, for 2 phases, in our DFT code (94 atoms): 583 s on 16 vCPUs (AMD EPYC).", "the phases relaxed again in PBEsol, in our DFT code, with steps from PET-MAD (94 atoms): 272 s on 8 vCPUs (Intel Xeon).", "PBEsol relaxations and responses to fields and strains, for 2 phases, in our DFT code (94 atoms): 431 s on 16 vCPUs (AMD EPYC).", "the phases relaxed again in LDA, in our DFT code, with steps from PET-MAD (94 atoms): 94 s on 8 vCPUs (Intel Xeon).", "HSE06 single points in our DFT code, with a search for lower electronic states (94 atoms): 18 s on one H100."]}